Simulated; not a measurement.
{"formula": "SrAg2F6", "space_group": "P2_1/m", "property": "magnetic ordering temperature, exchange couplings and magnons", "method": {"name": "r²SCAN fit to collinear orders' energies, with a classical Monte Carlo", "program": "The DFT code and UppASD 6.0.2", "known_error": "Our tests had too few crystals with such spins to give its error."}, "notes": ["These values belong to the calculated collinear order, which may well not be the real one, and another order would have others.", "The couplings are from the energies of collinear orders, with the relaxed crystal held. 22 runs were made, in cells of up to 72 atoms. The k-meshes have 12 to 24 points.", "The model leaves out anisotropy, which can hold a collinear order against a small gain.", "The Curie–Weiss temperature is much rougher than an ordering temperature, and can have the wrong sign where couplings compete.", "A coupling's neighbours are the number of such pairs that an atom of its first site has, on average.", "With the same couplings, quantum spins S would have mean-field and Curie–Weiss temperatures (S + 1)/S times as large as these classical ones.", "The remaining notes are on the crystal's structure and ground state.", "r²SCAN can choose the wrong magnetic order, or give one to a crystal that really has none."], "caution": "Some of these results are doubtful; see the notes after them.", "structure": {"cell": {"a": 4.004, "b": 11.922, "c": 5.651, "beta": 98.4}, "sites": [["Ag", "4f", 0.2285, 0.0891, 0.2034], ["Sr", "2e", 0.7296, 0.25, 0.6839], ["F", "2e", 0.1778, 0.25, 0.3936], ["F", "2e", 0.2754, 0.25, 0.9208], ["F", "4f", 0.2196, 0.5781, 0.0529], ["F", "4f", 0.313, 0.5839, 0.5793]], "relaxed_in": "r²SCAN", "starting_structure": "a calculated one from the Alexandria database"}, "values": {"neel_temperature_K": null, "mean_field_temperature_K": null, "curie_weiss_temperature_K": -154, "model_keeps_the_order": false, "magnon_bandwidth_meV": null, "mean_spins_with_what_they_induce_μB": {"Ag": 1.0}, "chief_couplings": [{"pair": "Ag–Ag", "distance_Å": 3.45, "neighbours": 1, "spins": "opposed", "J_meV": -38.1}, {"pair": "Ag–Ag", "distance_Å": 3.84, "neighbours": 1, "spins": "opposed", "J_meV": -3.7}, {"pair": "Ag–Ag", "distance_Å": 4.0, "neighbours": 2, "spins": "parallel", "J_meV": 0.9}, {"pair": "Ag–Ag", "distance_Å": 4.0, "neighbours": 1, "spins": "opposed", "J_meV": 0.32}, {"pair": "Ag–Ag", "distance_Å": 4.28, "neighbours": 1, "spins": "opposed", "J_meV": 0.9}, {"pair": "Ag–Ag", "distance_Å": 4.57, "neighbours": 1, "spins": "opposed", "J_meV": -0.05}, {"pair": "Ag–Ag", "distance_Å": 5.54, "neighbours": 2, "spins": "opposed", "J_meV": -0.28}, {"pair": "Ag–Ag", "distance_Å": 6.32, "neighbours": 1, "spins": "opposed", "J_meV": 0.12}, {"pair": "Ag–Ag", "distance_Å": 6.43, "neighbours": 2, "spins": "parallel", "J_meV": 0.08}, {"pair": "Ag–Ag", "distance_Å": 6.55, "neighbours": 2, "spins": "parallel", "J_meV": -0.25}, {"pair": "Ag–Ag", "distance_Å": 6.86, "neighbours": 2, "spins": "parallel", "J_meV": -0.05}]}, "ground_state": {"method": "r²SCAN", "program": "dft", "energy_above_hull_meV_per_atom": 66, "magnetic_order": "antiferromagnetic"}, "notes_on_the_results": {"notes": ["They are fitted to E = −Σ J e·e over pairs of unit vectors, so a positive J favours parallel spins. There are 16 couplings, out to 7.2 Å, which take in those of longer bonds. Of the couplings, 5 are too small to tell from none, and taken as none. The fit has no separate term for one bond within that reach, at 7.22 Å, so its coupling is either missing or taken in by others. The fit misses the energies by 0.04 meV per spin, where those energies span 44 meV per spin. Divalent silver is like divalent copper, for which KCuF₃ came out over four times too warm, and it has hardly been tested here.", "All of one atom's couplings add up to: Ag +42.3 meV. In such a sum each counts as positive where it favours this order. In the model, parallel spins lie 41 meV per spin above this order, with the structure held.", "Cooled in UppASD, the model ends in another collinear order, 0.69 meV per spin below this order. That gain is 3.2% of the cooled state's energy. In that state the Ag–Ag pairs at 4.28 Å that are opposed in this order have a mean cosine of +1.00, and the Ag–Ag pairs at 6.43 Å that are parallel in this order have a mean cosine of −1.00.", "In a classical Monte Carlo (UppASD) the cooled state orders at 27 K, against 169 K in mean field. Since that state isn't the collinear order that was calculated, neither of its temperatures is given as a value.", "The remaining notes are on the crystal's structure and ground state.", "The crystal's relaxation began in space group P-31m with 9 atoms in the primitive cell, and didn't keep that symmetry.", "Against the structure on which the magnetic orders were first compared, the lowest one's relaxation strains the crystal by up to 36.2% and shifts atoms by up to 1.29 Å.", "Without a U, the gap in r²SCAN of a compound with moments on an open d shell can be several times too narrow."]}, "run_times": {"this_property": ["r²SCAN single point, 22 runs (spin-polarised): from 11 s (36 atoms, 24 k-points) to 31 s (72 atoms, 12 k-points) on 16 vCPUs (AMD EPYC), summing to 7.9 min.", "UppASD, classical Heisenberg Monte Carlo temperature scan with the model's ground state (8 spins and 64 couplings per cell, supercells of some thousands of spins): 45 s on 16 vCPUs (AMD EPYC).", "Together these used 2.3 vCPU-hours."]}}